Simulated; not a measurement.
{"formula": "NdCoGe2", "space_group": "Cmcm", "property": "magnetic ground state among collinear orders", "method": {"name": "r²SCAN", "program": "our DFT code", "known_error": "On metals of V to Ni other than oxides and halides in our tests, it told rightly whether a magnet has a net moment or is an antiferromagnet in 82 of 96, made strong magnets' net moments 14% too large on average, and gave moments to 13 of 22 that have no magnetic order. Its competing phases and elements may have used any of our builds. Put on one zero, their energies agreed within 0.13 meV per atom in nine of ten, but about one magnetic run in fifty ended in another state."}, "notes": ["The moments are spins alone, and a site's is that within a sphere whose radius is about 0.4 of its atom's shortest bond.", "Nd is calculated as trivalent, with its 4f electrons held in the core, so their moment and levels are left out. Its PAW file is pslibrary's, regenerated with an added f projector that was set by agreement with VASP.", "Plain r²SCAN's moments in the antiferromagnetic metals that we tested were about right where the measured ones are large, but 1 to 2 μB too high where those are about 2 μB or less. Plain r²SCAN also gives moments, small or large, to many metals that have no magnetic order."], "caution": "Some of these results are doubtful; see the notes after them.", "structure": {"cell": {"a": 4.244, "b": 16.642, "c": 4.19}, "sites": [["Nd", "4c", 0, 0.1091, 0.25], ["Co", "4c", 0, 0.3178, 0.25], ["Ge", "4c", 0, 0.4548, 0.25], ["Ge", "4c", 0, 0.7499, 0.25]], "relaxed_in": "r²SCAN", "starting_structure": "a calculated one from the Materials Project"}, "values": {"magnetic_order_without_4f_moments": "antiferromagnetic", "kind_of_order_is_decided_in_this_method": true, "net_moment_without_4f_moments_μB_per_formula_unit": 0.0, "site_moments_without_4f_moments_μB": {"Co": [0.63, -0.63]}, "list_of_orders": [{"order": "the ground state's order (spins opposed in half of the Co–Co pairs at 3.71 Å)", "energy_meV_per_magnetic_atom": -1.6}, {"order": "no moments", "energy_meV_per_magnetic_atom": 0}]}, "ground_state": {"method": "r²SCAN", "program": "our DFT code", "energy_above_hull_meV_per_atom": 0}, "notes_on_the_results": {"notes": ["By their coarse meshes of k-points, the list's energies can be several meV off.", "Spins are opposed in half of the Co–Co pairs at 3.74 Å and in all at 4.19 Å. The spins form alternating (111) layers, 2.9 Å apart. Only some starts reach its moments, and DFT often gives such a metal moments that the real one lacks, so this one's may not be real.", "This is the lowest state found from 11 collinear starts. The list's distances and energies, per Co, are from rougher runs with fewer k-points, on the structure relaxed from parallel spins. With the two compared states relaxed and with the full k-points, this state lies 4.1 meV per Co below the state without moments."]}}